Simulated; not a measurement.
{"formula": "BaFe2(P2O7)2", "space_group": "C2/c", "property": "effective masses", "method": {"name": "r²SCAN+U without spin–orbit coupling or phonons, as the bare bands' conductivity masses, averaged over each edge's carriers at 300 K", "program": "The DFT code and BoltzTraP2 26.3.1"}, "notes": ["A carrier's mass is the harmonic mean over directions.", "The distance to the next band is the least at one k-point, among the states within 0.1 eV of the edge.", "A density-of-states mass is that of one band with both spins which would hold as many carriers.", "The moments are held in their order, which a real crystal may have lost at 300 K. Another order, even of nearly the same energy, can halve or double a heavy mass.", "Values are capped at 50 mₑ. A heavier mass is only rough, and the interpolation's noise can make it far too light.", "These masses can depend strongly on the U, and with the same U two codes differed by a quarter in one of our tests. Real carriers in such a crystal may hop as small polarons, which are left out.", "The remaining notes are on the crystal's structure and ground state.", "A real form can lie above another if it is made at high pressure or temperature. DFT can also misrank two forms, as r²SCAN puts rutile above anatase, and hcp Co above bcc.", "In our tests on oxides, the gap in r²SCAN with a U missed measured ones by 0.5 eV on average, and was about as often too wide as too narrow.", "r²SCAN+U can choose the wrong magnetic order, or give one to a crystal that really has none."], "caution": "Some of these results are doubtful; see the notes after them.", "values": {"electron_mass_mₑ": 8.2, "electron_masses_by_direction_mₑ": {"along c": 2.8, "normal to the bc plane": "over 50", "along b": "over 50"}, "electron_density_of_states_mass_mₑ": 7.2, "effective_density_of_conduction_states_at_300_K_per_cm3": 4.9e+20, "conduction_bottom_at": "Γ", "distance_to_the_next_conduction_band_of_its_spin_eV": 0.03, "distance_to_the_conduction_bottom_of_the_other_spin_eV": 0.22, "hole_mass_mₑ": 4.6, "hole_masses_by_direction_mₑ": {"along b": 2.2, "at 3° from c": 5.7, "at 3° from the normal to the bc plane": 40}, "hole_density_of_states_mass_mₑ": 4.2, "effective_density_of_valence_states_at_300_K_per_cm3": 2.1e+20, "valence_top_at": "Γ", "distance_to_the_next_valence_band_of_its_spin_eV": 0.0, "distance_to_the_valence_top_of_the_other_spin_eV": 0.13}, "structure": {"cell": {"a": 10.64, "b": 10.485, "c": 9.71, "beta": 103.21}, "sites": [["Ba", "4c", 0.25, 0.25, 0], ["Fe", "4a", 0, 0, 0], ["Fe", "4e", 0, 0.4506, 0.25], ["P", "8f", 0.0596, 0.3096, 0.5571], ["P", "8f", 0.2194, 0.0436, 0.2992], ["O", "8f", 0.0217, 0.1739, 0.5848], ["O", "8f", 0.0336, 0.4014, 0.8941], ["O", "8f", 0.0654, 0.3304, 0.4051], ["O", "8f", 0.1261, 0.0821, 0.1631], ["O", "8f", 0.1556, 0.0078, 0.4176], ["O", "8f", 0.1821, 0.4421, 0.2146], ["O", "8f", 0.1999, 0.3262, 0.6589]], "relaxed_in": "r²SCAN+U (U = 2.5 eV on Fe)", "starting_structure": "a measured one from the Crystallography Open Database"}, "ground_state": {"method": "r²SCAN+U", "program": "dft", "energy_above_hull_meV_per_atom": 8, "magnetic_order": "ferrimagnetic"}, "notes_on_the_results": {"notes": ["Electrons, whose edge lies at Γ: 2.78 mₑ along c, 220 normal to the bc plane and 250 along b, with a harmonic mean of 8.16. Their density-of-states mass, that of one band with both spins which would hold as many carriers as all their valleys do, is 7.24 mₑ. At the edge's own wavevector, the next band of its spin lies 0.11 eV higher. Among the states within 0.1 eV of the edge, that vertical distance falls to about 0.03 eV. The other spin's edge lies about 0.22 eV higher.", "The remaining notes are on the crystal's structure and ground state.", "The crystal lies 8 meV per atom above another structure of this formula, a measured one (COD 1562446) in space group P-1.", "Its opposed Fe moments are equal, as in an antiferromagnet, and it counts as ferrimagnetic only because no symmetry relates their sites."], "on_the_method": {"known_error": "We have no test on magnets or on bands as narrow as its electrons' and holes', whose masses depend strongly on the functional and the U, and whose real carriers often hop as small polarons."}}, "run_times": {"this_property": ["r²SCAN+U single point with band energies, 5 runs (42 atoms, 96 k-points, spin-polarised): from 78 s (bands at 39 k-points) to 2.8 min (bands at 320 k-points) on 16 vCPUs (AMD EPYC), summing to 12 min.", "BoltzTraP2, band interpolation and Boltzmann transport (42 atoms, 26 bands, 499 irreducible k-points): 11 s on 4 vCPUs (AMD EPYC).", "Together these used 3.1 vCPU-hours."]}}